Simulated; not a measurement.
{"formula": "C14H14MnN4O4", "space_group": "Iba2", "property": "Bader charges", "method": {"name": "r²SCAN+rVV10, with Bader's analysis of the density", "program": "our DFT code", "known_error": "In our tests on over 100 crystals, our DFT code's and VASP's mean charges of an element differed by 0.01 e in the median, and by about 0.3 e at most, in perchlorates, where our DFT code's match a calculation with all the electrons."}, "notes": ["Sites are numbered by element in the order of the structure's list, and are given only where an element's atoms differ by 0.05 e or more.", "A Bader charge is not an oxidation state: in a salt it's usually smaller, and in an alloy it also counts how the atoms share the space.", "Our own script averages the atoms' charges, and gives any maximum of the density on a bond between two like atoms of a non-metal or metalloid to those atoms.", "The remaining notes are on the crystal's structure and ground state.", "Without a U, the gap in r²SCAN+rVV10 of a compound with moments on an open d shell can be several times too narrow.", "r²SCAN+rVV10 can choose the wrong magnetic order, or give one to a crystal that really has none."], "structure": {"cell": {"a": 11.897, "b": 17.452, "c": 6.619}, "sites": [["Mn", "4a", 0, 0, -0.0039], ["C", "8c", 0.0407, 0.2778, 0.0338], ["C", "8c", 0.0566, 0.356, 0.032], ["C", "8c", 0.0961, 0.1465, 0.1162], ["C", "8c", 0.1214, 0.2285, 0.1164], ["C", "8c", 0.1543, 0.3883, 0.1158], ["C", "8c", 0.2206, 0.2601, 0.1937], ["C", "8c", 0.2371, 0.3386, 0.1936], ["O", "8c", 0.0199, 0.1196, 0.0045], ["O", "8c", 0.119, 0.0244, 0.2509], ["N", "8c", 0.1552, 0.0991, 0.2339], ["N", "8c", 0.1675, 0.4663, 0.1271], ["H", "8c", 0.0357, 0.2534, 0.4726], ["H", "8c", -0.0073, 0.3932, 0.9683], ["H", "8c", 0.1294, 0.503, 0.5173], ["H", "8c", 0.1974, 0.1194, 0.3558], ["H", "8c", 0.1848, 0.1375, 0.7507], ["H", "8c", 0.2127, 0.2765, 0.7501], ["H", "8c", 0.2461, 0.4853, 0.1645]], "relaxed_in": "r²SCAN+rVV10", "starting_structure": "a measured one from the Crystallography Open Database"}, "values": {"mean_charges_e": {"Mn": 1.54, "C": 0.24, "O": -1.04, "N": -1.0, "H": 0.23}, "charges_of_unlike_sites_e": {"C1": -0.03, "C2": -0.03, "C3": 1.43, "C4": -0.01, "C5": 0.44, "C6": -0.04, "C7": -0.06, "O1": -1.27, "O2": -0.82, "N1": -0.73, "N2": -1.27, "H1": 0.09, "H2": 0.04, "H3": 0.42, "H4": 0.45, "H5": 0.08, "H6": 0.06, "H7": 0.48}, "mean_basin_volumes_Å3": {"Mn": 10.6, "C": 9.8, "O": 14.3, "N": 15.2, "H": 5.1}}, "ground_state": {"method": "r²SCAN+rVV10", "program": "our DFT code", "energy_above_hull_meV_per_atom": 244, "magnetic_order": "antiferromagnetic"}, "notes_on_the_results": {"notes": ["The remaining notes are on the crystal's structure and ground state.", "Its volume ends 6% smaller than in the measured structure from which it began. The calculation leaves out thermal and zero-point expansion."]}, "run_times": {"this_property": ["Our DFT code, r²SCAN+rVV10 single point with Bader charges (74 atoms, 72 k-points, spin-polarised): 2.7 min on 16 vCPUs (AMD EPYC)."]}}